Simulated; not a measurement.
{"formula": "Sc4IrPd2", "space_group": "R-3m", "property": "orbital make-up of the electronic states", "method": {"name": "r²SCAN, with Löwdin's projections of the states", "program": "our DFT code", "known_error": "In our tests on 61 crystals, our DFT code and VASP agreed within 0.05 eV on a centre and 1 point on a share nine times in ten, but another choice of orbitals often changes a share by 10 to 60% of itself, and typically moves a centre by 0.1 eV, or by 0.3 for an early metal's d and 0.7 for a metal's p."}, "notes": ["Our DFT code projects the states on free atoms' orbitals, made orthogonal by Löwdin's method, and our own script averages over energy, so counts and shares are approximate.", "A shell's centre is the mean energy of the middle 80% of its filled states, over all its element's atoms, and its marks are the means around their 10% and 90% points. Its count includes its share of the bonds, so a formally empty shell has one too.", "Energies are from the Fermi level, and states are counted down to −12 eV, or −17 for Sc 3d. A shell may have gaps between its marks, so its centre is a mean and needn't be a level. Weight in a distant band can pull a mark far out, and the centre too.", "Densities of states are of both spins, and are converged to about 5%, except beside narrow peaks and in dips. Those at the Fermi level are averaged over about 0.1 eV, so beside a steep edge they take in its tail.", "The rest of the states lies in shells that aren't named, such as most elements' outer s, or in no orbital, as between the atoms. Most metals' empty p shells aren't projected on, so their neighbours' counts and shares take in part of that weight.", "The d shell of Sc is wide enough to take in part of the neighbours' states, so its weight in the filled states and at the Fermi level can be too high.", "These states are calculated without spin–orbit coupling, which would split Ir 5d."], "values": {"filled_shells": {"Sc 3d": {"electrons_per_atom": 1.8, "centre_eV": -2.21, "lower_mark_eV": -4.4, "upper_mark_eV": -0.3}, "Ir 5d": {"electrons_per_atom": 8.1, "centre_eV": -2.93, "lower_mark_eV": -4.4, "upper_mark_eV": -1.9}, "Pd 4d": {"electrons_per_atom": 9.2, "centre_eV": -3.9, "lower_mark_eV": -4.5, "upper_mark_eV": -2.7}}, "states_at_the_fermi_level_per_eV_per_atom": 0.37, "mean_states_per_eV_per_atom_in_ranges_from_the_fermi_level": {"−1.5 to 0 eV": 0.49, "−0.3 to 0 eV": 0.48, "0 to 0.3 eV": 0.35, "0 to 1.5 eV": 0.9}, "shares_at_the_fermi_level_percent": {"Sc 3d": 55, "Pd 4d": 6, "Ir 5d": 3, "the rest": 37}, "states_at_the_fermi_level_per_eV_per_atom_of_its_element": {"Sc 3d": 0.36, "Ir 5d": 0.071, "Pd 4d": 0.072}}, "structure": {"cell": {"a": 4.572, "c": 22.549}, "sites": [["Sc", "6c", 0, 0, 0.1241], ["Sc", "6c", 0, 0, 0.3752], ["Ir", "3a", 0, 0, 0], ["Pd", "6c", 0, 0, 0.2512]], "relaxed_in": "r²SCAN", "starting_structure": "a calculated one from the Alexandria database"}, "ground_state": {"method": "r²SCAN", "program": "our DFT code", "energy_above_hull_meV_per_atom": 51, "magnetic_order": "none"}, "notes_on_the_results": {"notes": ["Within 1.5 eV of the Fermi level the density of states, per eV and atom and averaged over about 0.1 eV, is highest (1.42) at +0.80 eV. Within 1.5 eV of the Fermi level it is lowest (0.17) at the lower end of that range."]}, "run_times": {"this_property": ["Our DFT code, r²SCAN single point with density of states (7 atoms, 9×9×9 k-mesh, 17×17×17 k-mesh for the density of states): 24 s on 16 vCPUs (AMD EPYC)."]}}